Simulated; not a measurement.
{"guest": "Pt", "face": "TaSi₂(10-12)", "about": "Pt in place of Si, from the face inwards. That bears on whether it gathers at the face of a growing film of TaSi2, or is buried in it. The face was cut from the crystal with a = 4.80, c = 6.59 Å, with Si outermost.", "method": "Plane-wave PAW DFT in VASP 6.6.1, with its usual datasets at 450 eV. rev-vdW-DF2 made the structures, from the proposals of the learned potential PET-MAD. RPBE, BEEF-vdW and r²SCAN+rVV10 are single points on those, with all lengths scaled to each one's own lattice. The face is an ideal one, in a small cell with no other defect, and energies are electronic unless they say otherwise. The slab is Ta24Si52, 10.2 Å thick with its lowest 24 atoms held, in a cell of 1.02 nm² by 23.9 Å. Its k-mesh is 2×2 shifted for structures and 4×3 shifted for energies, which are extrapolated from a Gaussian smearing of 0.2 eV, and have a dipole correction. The slab's runs have no spin, and each state was tested for a magnet from one start in rev-vdW-DF2. As the clean slab relaxed, an atom moved by 0.37 Å from the ideal cut. Against rev-vdW-DF2's, lengths are +0.6% in RPBE, +0.0% in BEEF-vdW, -0.5% in r²SCAN+rVV10. The guest is counted from solid Pt, and the atom that it replaces from solid Si, which needn't be in equilibrium with this compound.", "search": "One Si atom was replaced in each of 4 of its planes. At each site, PET-MAD relaxed 32 starts up to 1.5 Å off the site, and DFT the lowest one or two that stayed within 2.4 Å of it and left the other atoms on theirs. Any structure in which whole planes of the film had slid was set aside, even if lower, since these values are for the unfaulted film. The guest may be lower between the atoms, on top of the face, or where a neighbour has filled the site, none of which is sought here, and nor is any barrier.", "known_errors": ["Our check against measurements, mostly quoted ones, had only lone atoms in pure metals, with no halogen and only two on a lattice site. It added the interstitials' zero-point energies. For the deepest H's energy against the enthalpy of solution in the bulk, in 14 cases (H), rev-vdW-DF2 was off by a mean 0.11 eV (24% of their mean size), and by 21% in the changes between them, which met our mark. The first figure is 42% in RPBE, 52% in BEEF-vdW and 23% in r²SCAN+rVV10. For the face's state against the deepest, beside the enthalpy of segregation, in 15 cases (C, S, Si and H), rev-vdW-DF2 was off by a mean 0.29 eV (23% of their mean size), and by 56% in the changes between them, which missed our mark. The first figure is 25% in RPBE, 25% in BEEF-vdW and 30% in r²SCAN+rVV10. Those on a lattice site were off by 0.70 eV (50%) and 0.75 eV (79%), against measurements that we had marked beforehand as weak.", "In random samples, the differences between a case's states and tops moved by a mean 0.01 eV (1% of their mean size) and at most 0.10 eV, in 174 cases, with two more k-points each way in rev-vdW-DF2. Lone atoms' formation energies then moved by a mean 0.01 eV (1% of their mean size) and at most 0.14 eV, in 171 cases. The Bader charges' grid wasn't tested.", "Our DFT code, a second code with its own datasets, differed on the energies between states and tops by a mean 0.02 eV (1% of their mean size) and at most 0.14 eV, in 122 cases, and in r²SCAN+rVV10 by a mean 0.02 eV (1% of their mean size) and at most 0.15 eV, in 122 cases. It didn't repeat the formation energies.", "On lattice sites, a larger slab moved those differences in rev-vdW-DF2 by a mean 0.11 eV (13% of their mean size) and at most 0.53 eV, in 18 cases, and the formation energies by a mean 0.09 eV (5% of their mean size) and at most 0.59 eV, in 20 cases.", "Between the atoms, a larger slab moved those differences in rev-vdW-DF2 by a mean 0.08 eV (4% of their mean size) and at most 0.37 eV, in 9 cases, and the formation energies by a mean 0.05 eV (4% of their mean size) and at most 0.20 eV, in 9 cases.", "With three times the starts, on the same potential, 1 of 119 states and 1 of 15 tops were new or over 0.05 eV lower."], "sites": [{"site_under_the_outermost_atoms_Å": 0.0, "the_guest_lies": "in the site", "formation_energy_eV": {"rev-vdW-DF2": 0.79, "RPBE": 0.57, "BEEF-vdW": 0.6, "r²SCAN+rVV10": 0.91, "range": "0.34 eV, 47% of their mean size", "signs": "agree"}, "energy_over_that_at_4.2_Å_eV": {"rev-vdW-DF2": -0.12, "RPBE": -0.29, "BEEF-vdW": -0.43, "r²SCAN+rVV10": -0.12, "range": "0.31 eV, 129% of their mean size", "signs": "agree"}, "in_rev-vdW-DF2": {"move_off_the_site_Å": 0.24, "height_over_the_clean_face's_outermost_atoms_Å": 0.21, "nearest_neighbours_Å": {"Ta": [2.66, 2.69, 2.81], "Si": [2.67, 2.71]}, "bader_charge_e": -0.9, "largest_move_of_a_film_atom_Å": 0.1, "it_and_its_neighbours_Å": "Pt 0.00 0.00 0.21; Ta 1.13 -1.96 -1.20; Si -0.06 2.11 -1.42; Ta 2.31 0.95 -0.77; Si -1.27 -1.00 -1.97; Ta -2.42 0.97 -0.81"}}, {"site_under_the_outermost_atoms_Å": 0.4, "the_guest_lies": "in the site", "formation_energy_eV": {"rev-vdW-DF2": 0.43, "RPBE": 0.22, "BEEF-vdW": 0.25, "r²SCAN+rVV10": 0.5, "range": "0.28 eV, 80% of their mean size", "signs": "agree"}, "energy_over_that_at_4.2_Å_eV": {"rev-vdW-DF2": -0.48, "RPBE": -0.64, "BEEF-vdW": -0.78, "r²SCAN+rVV10": -0.53, "range": "0.30 eV, 49% of their mean size", "signs": "agree"}, "in_rev-vdW-DF2": {"move_off_the_site_Å": 0.17, "height_over_the_clean_face's_outermost_atoms_Å": -0.23, "nearest_neighbours_Å": {"Si": [2.57, 2.64], "Ta": [2.67, 2.76, 2.88]}, "bader_charge_e": -0.95, "largest_move_of_a_film_atom_Å": 0.05, "it_and_its_neighbours_Å": "Pt 0.00 0.00 -0.23; Si 1.20 -0.87 -2.33; Si 0.05 2.04 -1.90; Ta -1.22 -1.95 -1.59; Ta -2.35 1.06 -1.20; Ta 2.45 1.10 -1.25"}}, {"site_under_the_outermost_atoms_Å": 1.9, "the_guest_lies": "in the site", "formation_energy_eV": {"rev-vdW-DF2": 0.58, "RPBE": 0.55, "BEEF-vdW": 0.7, "r²SCAN+rVV10": 0.69, "range": "0.15 eV, 24% of their mean size", "signs": "agree"}, "energy_over_that_at_4.2_Å_eV": {"rev-vdW-DF2": -0.34, "RPBE": -0.32, "BEEF-vdW": -0.34, "r²SCAN+rVV10": -0.34, "range": "0.02 eV, 6% of their mean size", "signs": "agree"}, "in_rev-vdW-DF2": {"move_off_the_site_Å": 0.1, "height_over_the_clean_face's_outermost_atoms_Å": -1.87, "nearest_neighbours_Å": {"Si": [2.52, 2.57, 2.64, 2.74, 2.89], "Ta": [2.67, 2.69, 2.73, 2.75, 2.91]}, "bader_charge_e": -1.31, "largest_move_of_a_film_atom_Å": 0.18, "it_and_its_neighbours_Å": "Pt 0.00 0.00 -1.87; Si 1.07 1.15 0.10; Si 0.06 -2.10 -0.40; Si -1.20 -1.88 -3.29; Ta -1.31 2.01 -0.69; Ta 2.38 -1.04 -1.17; Ta -2.46 -1.00 -1.23; Si 2.27 1.17 -2.88; Ta 1.16 -0.84 -4.21; Si -2.44 1.16 -2.89; Ta -0.07 2.25 -3.72"}}, {"site_under_the_outermost_atoms_Å": 4.2, "the_guest_lies": "in the site", "formation_energy_eV": {"rev-vdW-DF2": 0.91, "RPBE": 0.87, "BEEF-vdW": 1.03, "r²SCAN+rVV10": 1.03, "range": "0.16 eV, 17% of their mean size", "signs": "agree"}, "in_rev-vdW-DF2": {"move_off_the_site_Å": 0.13, "height_over_the_clean_face's_outermost_atoms_Å": -4.02, "nearest_neighbours_Å": {"Si": [2.5, 2.6, 2.63, 2.63, 2.78], "Ta": [2.7, 2.78, 2.79, 2.85, 2.87]}, "bader_charge_e": -1.29, "largest_move_of_a_film_atom_Å": 0.25, "it_and_its_neighbours_Å": "Pt 0.00 0.00 -4.02; Si 0.01 2.39 -3.27; Si 1.14 -1.85 -5.46; Si 2.24 1.01 -4.97; Si -0.10 -2.15 -2.50; Ta -0.08 0.28 -1.34; Si -2.42 1.00 -4.94; Ta 2.42 -1.14 -3.27; Ta -1.26 -0.88 -6.35; Ta -0.03 2.15 -5.90; Ta -2.52 -1.15 -3.26"}}], "run_times": ["rev-vdW-DF2 single points on a crystal at several volumes in VASP, 3 runs (1 to 9 atoms): 353 to 716 s each on 16 vCPUs (AMD EPYC, Intel Xeon).", "RPBE single points on a crystal at several volumes in VASP, 3 runs (1 to 9 atoms): 21 to 119 s each on 16 vCPUs (AMD EPYC).", "BEEF-vdW single points on a crystal at several volumes in VASP, 3 runs (1 to 9 atoms): 395 to 758 s each on 16 vCPUs (AMD EPYC).", "r²SCAN+rVV10 single points on a crystal at several volumes in VASP, 3 runs (1 to 9 atoms): 132 to 454 s each on 16 vCPUs (AMD EPYC).", "a search with the learned potential PET-MAD, 5 runs (76 atoms): 63 to 88 s each on 16 vCPUs (AMD EPYC).", "rev-vdW-DF2 relaxation of a slab in VASP, with the learned potential PET-MAD choosing the steps, 10 runs (76 atoms): 387 to 1,294 s each on 16 vCPUs (AMD EPYC, Intel Xeon).", "rev-vdW-DF2 single point on a slab in VASP, with Bader's charges by critic2, 6 runs (76 atoms): 477 to 680 s each on 16 vCPUs (AMD EPYC, Intel Xeon).", "RPBE, BEEF-vdW and r²SCAN+rVV10 single points on a slab in VASP, 5 runs (76 atoms): 1,563 to 3,938 s each on 16 vCPUs (AMD EPYC, Intel Xeon).", "rev-vdW-DF2 test for spin in VASP, 5 runs (76 atoms): 705 to 1,149 s each on 16 vCPUs (AMD EPYC, Intel Xeon)."]}